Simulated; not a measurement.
{"defect": "a vacancy of O", "passivant": "H", "place": "0.3 Å into the orthorhombic HfO₂ from interface 1, orthorhombic HfO₂(100) under amorphous SiO₂", "stack": "orthorhombic HfO₂(100) on amorphous SiO₂", "series": ["the passivants of one O vacancy (at O233, a vacancy of O) in a stack of orthorhombic HfO₂(100) on amorphous SiO₂, by the passivant", "H, at the vacancy that O233 leaves in a stack of orthorhombic HfO₂(100) on amorphous SiO₂, and in stacks of the same bonding, by the share of Zr among Hf and Zr"], "model": "The clean cell has 261 atoms and is 11.3 × 11.3 Å in the plane. It repeats 13 Å of orthorhombic HfO₂ and 13 Å of amorphous SiO₂, with no vacuum. The periodic stack has 13 Å of orthorhombic HfO₂(100), at its own lattice, and 13 Å of amorphous SiO₂, with two abrupt interfaces and no hydrogen. The crystal's longest axis is normal to the interfaces, so it is polarised along them, and not across them. The glass was melted and quenched between the crystal's faces, with springs to keep the crystal whole, on the learned potential NEP89, and then annealed on the learned potential PET-MAD, while a restraint kept the layers from polarising along the normal. This one was chosen from 8 that r²SCAN relaxed, by their energies, gaps, built-in fields and odd coordinations. r²SCAN aged it by keeping whichever of 210 local disturbances lowered it, and relaxed its atoms and its period. It is one model of many possible local structures.", "method": "Plane-wave PAW DFT in our DFT code, with waves that fade out about a cutoff of 510 eV and end at 561, the one k-point (¼, ¼, ¼) and 0.01 eV of Gaussian smearing. The meta-GGA r²SCAN and the screened hybrid HSE06 each relaxed all the atoms, at a fixed lattice. The learned potential PET-MAD, which knows no charge, relaxed 42 starts of the bare defect and 84 with the passivant, and proposed their forms. Rough neutral single points, and then the relaxed states' orbitals, suggested which charges could be stable with the Fermi level between about -0.6 and 6.9 eV on HSE06's scale below. No charge past ±4 was tried, nor past ±2 in a cell that differs from the clean one only by an O atom or an added H. r²SCAN relaxed the likeliest forms, and any that were built by rule, with the charge +2, +1, 0, −1 or −2 when bare and +3, +2, +1, 0 or −1 with the passivant. In each charge that the bare defect or the passivated one held, it also relaxed any new form among the lowest two that another learned potential found from those forms and 32 or more distortions. For the bare and the passivated defect that search had two rounds, whose starts and forms are counted together, repeats included. The second had more and other distortions, and handed up to twice as many forms to r²SCAN. Since the first binding energies suggested that the two cells had settled differently, each was then also started from the other's stable states, with the passivant taken out or put in as ions. HSE06 relaxed the lowest of them, and further starts. Each charge's lowest state was then solved again with a free spin and a search for lower electronic states. A charge counts only if it stays at the defect, and its periodic images are removed by this study's own solution of Komsa and Pasquarello's model for layered dielectrics. The single points are only of the charges that HSE06 holds. So small a cell can't show a shallow level. A layer's band edges are calculated apart, in the same functional on a k-mesh, and lined up by the potential at its inner atoms. They are the bulk material's, and lack a thin layer's confinement, though a monolayer's are those of the lone sheet. A crystal's have r²SCAN's shift from spin–orbit coupling, which nothing else has, and a glass's lie in the tails of its bands. No energy has vibrations or temperature.", "known_errors": "Against 10 measured activation energies of H₂'s reaction with dangling bonds and of the H's loss, with zero-point terms, HSE06 was 0.35 eV off on average (16% of their size). That missed our marks, but beat predicting no change between like cases. The others' mean misses were: HISS 0.36 eV (17%), r²SCAN 0.39 eV (18%). At the Si and Ge of a channel, its barriers counted from H₂ in the gas were on average 0.33 eV too low (21%), and its energies to free an H atom 0.48 eV too high (18%). Some of the measured barriers count from H₂ dissolved in the oxide, which could move that first error by 0.1 eV (6%) either way. Those are all in Si, SiGe, SiC or SiO₂, and no other material's, passivant's or step's energy was checked. r²SCAN's anharmonic X–H stretches were on average 2.6% from 12 measured ones, some of them on free surfaces. That failed our check, as it did no better between like cases than predicting no change. Against 10 measured levels of dangling bonds at Si and SiC under SiO₂, HSE06 was 0.58 eV off on average (28% of the gap). That failed our check, as it did no better between like cases than predicting no change. On Si its +1/0 levels were on average 0.31 eV too low (28%), and its 0/−1 levels 0.13 eV too high (12%). On SiC those of a C adatom over a second-layer C, which may not be the measured centre, were 2.01 eV too high (62%). Against 46 measured levels of main-group defects in bulk crystals, placed in the middle of such stacks' channels, HSE06 gave a value for 43, and was 0.13 eV off on average (7% of the gap). That missed our marks, but beat predicting no change between like cases. Against 24 measured levels of transition metals placed likewise, HSE06 was 0.18 eV off on average (13% of the gap). That passed our check. Against 9 measured levels in insulators, which are less surely assigned, HSE06 gave a value for 7, and was 0.54 eV off on average (8% of the insulator's calculated gap), mostly too low. That missed our marks, but beat predicting no change between like cases. Against 36 measured valence offsets at insulators, HSE06 was 0.73 eV off on average (36% of their size), mostly too low. That missed our marks, but beat predicting no change between like cases. HSE06's isotropic hyperfine couplings were a median of 22% from 9 measured ones. That missed our marks, but beat predicting no change between like cases. This stack's HSE06 barrier for holes from orthorhombic HfO₂ into amorphous SiO₂, as a mean over its interfaces, is 0.52 eV (52%) under the median of 2 laboratories' measurements. A 4×4 k-mesh moved r²SCAN's formation energies of seven defects by up to 0.03 eV (about 1%) in a stack on Si that is 12 Å wide, and a Si vacancy's by 0.18 eV (about 5%) in one of 11 Å. The search for forms had one round unless the method says two, and it can miss a lower one, above all in a glass. After one round, a harder search put some charge over 0.1 eV lower in r²SCAN in 18 of 70 random defects, by 0.55 eV on average (19% of those formation energies) and up to 1.3. After two, a third round did so in 8 of 50 others, by 0.47 eV on average (23% of those formation energies) and up to 1.0. A state with fewer than two unpaired electrons had our DFT code's light search for lower electronic states, and its standard one lowered none of 180 such states. In 139 defects, VASP's r²SCAN levels on the same structures differed by 0.02 eV on average (0.8% of the first layer's HSE06 gap). In 73 cases drawn at random, a wider search from another seed found a passivated form over 0.1 eV lower in r²SCAN for 21, by up to 3.44 eV (74% of its binding energy). In 69 cases, VASP's r²SCAN binding energy on the same structures differed by 0.03 eV on average (0.5%).", "notes": ["In HSE06's charge +3 the passivant has left the vacancy's neighbours, and bonds only to O243. That charge's energies and levels are those of the open vacancy with the passivant beside it.", "In HSE06's charge +2 the passivant has left the vacancy's neighbours, and bonds only to O225. That charge's energies and levels are those of the open vacancy with the passivant beside it.", "In HSE06's charge 0 the passivant has left the vacancy's neighbours, and bonds only to O135. That charge's energies and levels are those of the open vacancy with the passivant beside it.", "The lone interstitial: In HSE06's charge +1 it brings the new bond O149–H262. In HSE06's charge −1 it brings the new bond Si184–H262.", "Bare: In HSE06 these atoms have left their sites in the clean stack, by up to 1.6 Å: in charge +1, Si169. The energies and levels of such a charge include that rearrangement.", "With the passivant: In HSE06 these atoms have left their sites in the clean stack, by up to 2.0 Å: in charge −1, H262. The energies and levels of such a charge include that rearrangement.", "With the passivant: The defect may have further levels in its own layer's wider gap, since a charge whose orbital lies in the bands of orthorhombic HfO₂ can't be kept on it here.", "With the passivant: In charge +3 it lies 0.7 Å into the amorphous SiO₂ from interface 1, orthorhombic HfO₂(100) under amorphous SiO₂.", "With the passivant: In charge +2 it lies 1.1 Å into the amorphous SiO₂ from interface 1, orthorhombic HfO₂(100) under amorphous SiO₂.", "With the passivant: In charge 0 it lies 1.6 Å into the amorphous SiO₂ from interface 1, orthorhombic HfO₂(100) under amorphous SiO₂.", "The interstitial H that some binding energies count from isn't at the named place in every charge. In HSE06 its charge −1 lies 4.8 Å into the amorphous SiO₂."], "conventions": "Edges, levels and orbitals count from each functional's own valence edge of orthorhombic HfO₂, where that layer comes nearest to the bare defect, though a lone interstitial inside that layer counts from the edge at its own place. A built-in field makes that edge vary with depth, which moves any energy that changes the charge. A binding energy is what it takes to remove the passivant, and a reaction energy is negative where passivation gives energy off. An energy at an edge or at mid-gap has the Fermi level there in orthorhombic HfO₂, and each defect in its lowest held charge. Atoms keep their numbers in the clean stack, added ones follow those, and z runs across the layers. Each near atom is at its periodic image nearest the defect, so a bond may cross the cell's edge. An IAO charge is an atom's charge in our DFT code's intrinsic atomic orbitals.", "band_edges_eV": {"HSE06": {"orthorhombic HfO₂": {"valence": 0.0, "conduction": 6.03}, "amorphous SiO₂": {"conduction": 6.91}}, "HISS": {"orthorhombic HfO₂": {"valence": 0.0, "conduction": 6.91}, "amorphous SiO₂": {"valence": -0.6, "conduction": 7.94}}, "TASK": {"orthorhombic HfO₂": {"valence": 0.0, "conduction": 5.81}, "amorphous SiO₂": {"conduction": 7.94}}, "r²SCAN": {"orthorhombic HfO₂": {"valence": 0.0, "conduction": 4.89}, "amorphous SiO₂": {"valence": -0.49, "conduction": 5.87}}, "G₀W₀ from HSE06, in the bulk crystal, on HSE06's scale, with no like correction to the defect's levels": {"known_error": "G₀W₀'s edges aren't shown to be better than the hybrids'. It has no vertex terms or vibrations, its gap of Si is 1.41 eV, or 26% over the 1.12 measured at room temperature, and a start from r²SCAN made seven crystals' gaps 6 to 15% narrower.", "orthorhombic HfO₂": {"conduction": 6.08}}}, "binding_energy_eV": {"against a free H atom": {"with both in charge +2": {"HISS": 0.85}, "with both in charge +1": {"HSE06": 3.68, "HISS": 3.8, "r²SCAN": 3.63}, "with both in charge 0": {"HSE06": 1.61, "HISS": 1.64, "r²SCAN": 1.67}, "with both in charge −1": {"HSE06": 3.16, "HISS": 3.21, "r²SCAN": 3.23}, "at the valence edge": {"HSE06": 5.84, "HISS": 6.54, "r²SCAN": 5.06}, "at mid-gap": {"HSE06": 2.82, "HISS": 3.08}, "at the conduction edge": {"HSE06": 2.26, "HISS": 2.17, "r²SCAN": 2.69}}, "against interstitial H, as found at one place 6.4 Å into the amorphous SiO₂": {"at the conduction edge, where HSE06 gives that the charge −1": {"HSE06": -0.02, "r²SCAN": 0.6}}}, "effect on the gap of orthorhombic HfO₂": {"bare, it has a deep level in the gap; with the passivant, it has a deep level in the gap, but in charge +3 the passivant has left the vacancy": ["HSE06", "HISS", "TASK", "r²SCAN"]}, "lowest_held_charges_as_the_Fermi_level_rises_through_that_gap": {"bare": {"HSE06": ["+2", "0", "−1", "−2"], "HISS": ["+2", "0", "−1", "−2"], "TASK": ["+2", "0", "−2"], "r²SCAN": ["+2", "0", "−1", "−2"]}, "passivated": {"HSE06": ["+3", "+1", "−1"], "HISS": ["+3", "+1", "−1"], "TASK": ["+3", "+1", "−1"], "r²SCAN": ["+3", "+1", "−1"]}}, "charge_transition_levels_eV": {"bare": {"+2/+1, which are never the lowest together in HSE06": {"HSE06": 4.68, "HISS": 5.34, "TASK": 4.38, "r²SCAN": 3.72}, "+2/0": {"HSE06": 3.77, "HISS": 4.46, "TASK": 3.38, "r²SCAN": 2.94}, "+1/0, which are never the lowest together in HSE06": {"HSE06": 2.86, "HISS": 3.57, "TASK": 2.38, "r²SCAN": 2.17}, "0/−1": {"HSE06": 5.04, "HISS": 5.74, "TASK": 4.66, "r²SCAN": 4.18}, "−1/−2": {"HSE06": 5.13, "HISS": 5.87, "TASK": 4.61, "r²SCAN": 4.34}}, "passivated": {"+3/+2, which are never the lowest together in HSE06": {"HSE06": 5.02, "HISS": 5.69, "TASK": 4.76, "r²SCAN": 4.19}, "+3/+1": {"HSE06": 3.42, "HISS": 4.04, "TASK": 2.84, "r²SCAN": 2.58}, "+2/+1, which are never the lowest together in HSE06": {"HSE06": 1.81, "HISS": 2.38, "TASK": 0.92, "r²SCAN": 0.96}, "+1/0, which are never the lowest together in HSE06": {"HSE06": 4.94, "HISS": 5.73, "TASK": 4.95, "r²SCAN": 4.12}, "+1/−1": {"HSE06": 4.22, "HISS": 4.95, "TASK": 3.79, "r²SCAN": 3.37}, "0/−1, which are never the lowest together in HSE06": {"HSE06": 3.49, "HISS": 4.17, "TASK": 2.63, "r²SCAN": 2.62}}}, "agreement_of_the_functionals": {"spread_of_the_binding_energy_at_mid-gap": "0.47 eV, or 17% of HSE06's binding energy", "all_give_the_reaction_with_the_elements_one_sign": true}, "bare_at_mid-gap_in_HSE06": [{"charge": "+2", "net_spin_moment_mu_B": 0, "atoms": [{"atom": "Si169", "bonds_angstrom": {"O254": 1.568, "O214": 1.615, "O135": 1.621, "O242": 1.695}, "bond_angles_degrees": [99.1, 102.6, 103.3, 109.1, 110.6, 128.2], "iao_charge": 1.76, "iao_charge_in_the_clean_stack": 1.78}, {"atom": "Hf46", "bonds_angstrom": {"O243": 1.918, "O121": 2.0, "O225": 2.026, "O117": 2.029, "O98": 2.252, "O103": 2.535}, "iao_charge": 1.54, "iao_charge_in_the_clean_stack": 1.56}, {"atom": "Hf44", "bonds_angstrom": {"O97": 1.979, "O250": 1.992, "O126": 2.047, "O103": 2.096, "O119": 2.212, "O242": 2.496}, "iao_charge": 1.6, "iao_charge_in_the_clean_stack": 1.58}, {"atom": "Hf45", "bonds_angstrom": {"O137": 1.911, "O127": 2.049, "O100": 2.062, "O134": 2.096, "O117": 2.1, "O101": 2.214}, "iao_charge": 1.51, "iao_charge_in_the_clean_stack": 1.51}, {"atom": "O225", "bonds_angstrom": {"Si177": 1.637, "Hf46": 2.026}, "bond_angles_degrees": [120.9], "iao_charge": -0.87, "iao_charge_in_the_clean_stack": -0.85}, {"atom": "Hf50", "bonds_angstrom": {"O127": 1.945, "O119": 1.994, "O196": 2.023, "O105": 2.094, "O214": 2.165, "O242": 2.645, "O92": 2.703}, "iao_charge": 1.58, "iao_charge_in_the_clean_stack": 1.58}, {"atom": "O135", "bonds_angstrom": {"Si169": 1.621, "Si159": 1.664}, "bond_angles_degrees": [124.4], "iao_charge": -0.9, "iao_charge_in_the_clean_stack": -0.88}], "distances_across_the_defect_angstrom": {"Si169–Hf44": 3.73, "Hf46–Hf44": 4.01, "Si169–Hf46": 4.52}, "new_bonds_angstrom": {"Hf50–O92": 2.7, "O135–Si169": 1.62}, "broken_bonds_angstrom": {"Hf45–O225": 2.94, "Hf50–O135": 2.98}, "largest_move_of_a_host_atom_angstrom": {"within 5 Å": 1.04, "beyond": 0.33}, "localised_orbitals": [{"eV": 5.7, "spin": "both", "filling": 0.0, "share_on_the_near_atoms": 0.44, "largest_shares": {"Hf44": 0.19, "Hf46": 0.06, "O103": 0.04, "Hf39": 0.04}}], "included_correction_for_periodic_images_eV": 0.14}], "passivated_in_HSE06": [{"charge": "+3", "net_spin_moment_mu_B": 0, "atoms": [{"atom": "H262", "bonds_angstrom": {"O243": 0.965}, "iao_charge": 0.42}, {"atom": "Hf45", "bonds_angstrom": {"O137": 1.912, "O127": 2.038, "O100": 2.041, "O134": 2.099, "O117": 2.113, "O101": 2.194}, "iao_charge": 1.5, "iao_charge_in_the_clean_stack": 1.51}, {"atom": "O225", "bonds_angstrom": {"Si177": 1.638, "Hf46": 2.007}, "bond_angles_degrees": [125.7], "iao_charge": -0.85, "iao_charge_in_the_clean_stack": -0.85}], "new_bonds_angstrom": {"O135–Si169": 1.63, "O243–H262": 0.97}, "broken_bonds_angstrom": {"Hf45–O225": 3.13}, "largest_move_of_a_host_atom_angstrom": {"within 5 Å": 0.77, "beyond": 1.04}, "included_correction_for_periodic_images_eV": 0.32, "near_atoms_angstrom": {"O135": [0.57, -0.02, -0.24], "Si169": [0.27, -1.57, -0.66], "Si159": [2.09, 0.67, -0.12], "O214": [-0.5, -1.37, -2.06], "O194": [-0.58, -0.21, 2.54], "O254": [-0.34, -2.75, 0.16], "O213": [-2.6, -0.35, 0.93], "O242": [1.79, -2.03, -1.26], "Si181": [-1.99, 0.51, 2.2], "O138": [2.12, 2.04, 0.66], "O190": [-2.56, 0.53, -1.53], "O237": [2.98, -0.44, 0.6], "O196": [2.55, 0.54, -1.72], "Hf50": [1.14, -0.23, -2.95], "O255": [-1.95, 2.08, 1.82], "O244": [0.14, 3.6, 0.16], "O127": [-0.13, -3.48], "O137": [1.57, 2.95, -2.13], "O134": [-1.57, 3.28, -1.77], "Si177": [-1.12, 4.3, -0.53], "Hf45": [-0.02, 3.17, -3.18], "O101": [-1.83, 2.72, -4.32], "O225": [-0.63, 5.63, -1.34], "Hf46": [-1.55, -4.91, -2.98], "O100": [3.4, -4.85], "O117": [-0.73, 4.92, -4.12], "H262": [-3.23, -5.56, -0.85], "O243": [-3.18, -5.57, -1.81]}}, {"charge": "+2", "net_spin_moment_mu_B": 1, "atoms": [{"atom": "H262", "bonds_angstrom": {"O225": 0.973}, "iao_charge": 0.41}, {"atom": "Hf46", "bonds_angstrom": {"O243": 1.95, "O121": 1.983, "O117": 2.016, "O225": 2.188, "O103": 2.393, "O98": 2.659}, "iao_charge": 1.38, "iao_charge_in_the_clean_stack": 1.56}, {"atom": "Hf44", "bonds_angstrom": {"O250": 2.007, "O126": 2.049, "O97": 2.09, "O103": 2.148, "O119": 2.226, "O242": 2.457}, "iao_charge": 1.41, "iao_charge_in_the_clean_stack": 1.58}, {"atom": "Hf45", "bonds_angstrom": {"O137": 1.908, "O100": 2.023, "O127": 2.029, "O117": 2.089, "O134": 2.123, "O101": 2.201}, "iao_charge": 1.48, "iao_charge_in_the_clean_stack": 1.51}, {"atom": "O225", "bonds_angstrom": {"H262": 0.973, "Si177": 1.695, "Hf46": 2.188}, "bond_angles_degrees": [110.5, 124.0, 125.3], "iao_charge": -0.76, "iao_charge_in_the_clean_stack": -0.85}, {"atom": "Hf50", "bonds_angstrom": {"O127": 1.946, "O119": 1.979, "O196": 2.027, "O105": 2.091, "O214": 2.16, "O242": 2.677, "O92": 2.682}, "iao_charge": 1.58, "iao_charge_in_the_clean_stack": 1.58}, {"atom": "O135", "bonds_angstrom": {"Si169": 1.623, "Si159": 1.659}, "bond_angles_degrees": [123.6], "iao_charge": -0.9, "iao_charge_in_the_clean_stack": -0.88}], "new_bonds_angstrom": {"Hf50–O92": 2.68, "O135–Si169": 1.62, "O225–H262": 0.97}, "broken_bonds_angstrom": {"Hf45–O225": 3.24, "Hf50–O135": 3.07}, "largest_move_of_a_host_atom_angstrom": {"within 5 Å": 1.04, "beyond": 0.95}, "hirshfeld_spins": {"Hf46": 0.35, "Hf44": 0.33}, "hyperfine_couplings_MHz": [{"atom": "Hf44", "isotope": "Hf-177", "isotropic": 218.2, "principal_values": [201.7, 208.0, 244.7]}, {"atom": "Hf46", "isotope": "Hf-177", "isotropic": 213.1, "principal_values": [198.2, 206.7, 234.3]}, {"atom": "O225", "isotope": "O-17", "isotropic": -35.2, "principal_values": [-39.2, -33.3, -32.9]}, {"atom": "O103", "isotope": "O-17", "isotropic": -25.9, "principal_values": [-36.0, -20.8, -20.7]}], "localised_orbitals": [{"eV": 3.07, "spin": "up", "filling": 1.0, "share_on_the_near_atoms": 0.47, "largest_shares": {"Hf46": 0.27, "Hf44": 0.26, "O103": 0.09, "H262": 0.07}}], "included_correction_for_periodic_images_eV": 0.24}, {"charge": "+1", "net_spin_moment_mu_B": 0, "atoms": [{"atom": "H262", "bonds_angstrom": {"Hf46": 1.998, "Hf44": 2.024}, "bond_angles_degrees": [120.5], "iao_charge": -0.33}, {"atom": "Hf46", "bonds_angstrom": {"O243": 1.946, "H262": 1.998, "O117": 2.009, "O121": 2.037, "O225": 2.08, "O103": 2.439}, "iao_charge": 1.52, "iao_charge_in_the_clean_stack": 1.56}, {"atom": "O98", "bonds_angstrom": {"Hf31": 2.049, "Hf37": 2.088, "Hf42": 2.262}, "bond_angles_degrees": [105.9, 126.8, 127.1], "iao_charge": -0.78, "iao_charge_in_the_clean_stack": -0.8}, {"atom": "Hf50", "bonds_angstrom": {"O127": 1.932, "O119": 2.004, "O196": 2.029, "O105": 2.099, "O214": 2.139, "O92": 2.534, "O242": 2.825}, "iao_charge": 1.58, "iao_charge_in_the_clean_stack": 1.58}, {"atom": "O135", "bonds_angstrom": {"Si169": 1.62, "Si159": 1.656}, "bond_angles_degrees": [123.0], "iao_charge": -0.9, "iao_charge_in_the_clean_stack": -0.88}], "new_bonds_angstrom": {"Hf44–H262": 2.02, "Hf46–H262": 2.0, "Hf50–O92": 2.53, "O135–Si169": 1.62}, "broken_bonds_angstrom": {"Hf46–O98": 2.83, "Hf50–O135": 3.17}, "largest_move_of_a_host_atom_angstrom": {"within 5 Å": 1.04, "beyond": 0.43}, "localised_orbitals": [{"eV": -0.04, "spin": "both", "filling": 1.0, "share_on_the_near_atoms": 0.65, "largest_shares": {"H262": 0.25, "O243": 0.17, "O225": 0.08, "O103": 0.04}}], "included_correction_for_periodic_images_eV": 0.05}, {"charge": "0", "net_spin_moment_mu_B": 1, "atoms": [{"atom": "H262", "bonds_angstrom": {"O135": 0.961}, "iao_charge": 0.42}, {"atom": "Si169", "bonds_angstrom": {"O254": 1.618, "O214": 1.684, "Hf46": 2.727, "Hf44": 2.856}, "bond_angles_degrees": [87.1, 99.4, 103.7, 111.3, 118.2, 132.4], "iao_charge": 0.74, "iao_charge_in_the_clean_stack": 1.78}, {"atom": "O242", "bonds_angstrom": {"Si154": 1.648, "Hf44": 2.212, "Hf50": 2.251}, "bond_angles_degrees": [104.9, 123.4, 126.8], "iao_charge": -0.87, "iao_charge_in_the_clean_stack": -0.87}], "new_bonds_angstrom": {"Hf46–Si169": 2.73, "O135–H262": 0.96}, "broken_bonds_angstrom": {"Si169–O242": 2.54}, "largest_move_of_a_host_atom_angstrom": {"within 5 Å": 0.75, "beyond": 0.31}, "hirshfeld_spins": {"Si169": 0.4, "Hf44": 0.19, "Hf46": 0.15}, "hyperfine_couplings_MHz": [{"atom": "Hf44", "isotope": "Hf-177", "isotropic": 172.9, "principal_values": [159.4, 162.3, 197.1]}, {"atom": "Hf46", "isotope": "Hf-177", "isotropic": 102.9, "principal_values": [93.3, 97.2, 118.1]}, {"atom": "Si169", "isotope": "Si-29", "isotropic": 10.4, "principal_values": [-112.5, 67.5, 76.0]}, {"atom": "O242", "isotope": "O-17", "isotropic": -37.3, "principal_values": [-49.0, -31.5, -31.3]}], "localised_orbitals": [{"eV": 0.87, "spin": "down", "filling": 1.0, "share_on_the_near_atoms": 0.6, "largest_shares": {"Si169": 0.4, "O254": 0.08, "Hf46": 0.08, "O214": 0.07}}, {"eV": 3.36, "spin": "up", "filling": 1.0, "share_on_the_near_atoms": 0.57, "largest_shares": {"Si169": 0.43, "Hf44": 0.14, "Hf46": 0.11}}, {"eV": 5.38, "spin": "down", "filling": 0.0, "share_on_the_near_atoms": 0.5, "largest_shares": {"Si169": 0.37, "Hf44": 0.16, "Hf46": 0.13}}], "included_correction_for_periodic_images_eV": 0.0}, {"charge": "−1", "net_spin_moment_mu_B": 0, "atoms": [{"atom": "H262", "bonds_angstrom": {"Si169": 1.575, "Hf46": 2.091}, "bond_angles_degrees": [96.3], "iao_charge": -0.16}, {"atom": "Si169", "bonds_angstrom": {"H262": 1.575, "O254": 1.612, "O214": 1.668, "Hf44": 2.819}, "bond_angles_degrees": [95.8, 100.4, 101.7, 109.2, 116.8, 131.3], "iao_charge": 0.88, "iao_charge_in_the_clean_stack": 1.78}, {"atom": "O242", "bonds_angstrom": {"Si154": 1.653, "Hf44": 2.17, "Hf50": 2.29}, "bond_angles_degrees": [107.8, 121.2, 125.9], "iao_charge": -0.85, "iao_charge_in_the_clean_stack": -0.87}], "new_bonds_angstrom": {"Hf46–H262": 2.09, "Si169–H262": 1.58}, "broken_bonds_angstrom": {"Si169–O242": 2.42}, "largest_move_of_a_host_atom_angstrom": {"within 5 Å": 0.67, "beyond": 0.3}, "localised_orbitals": [{"eV": 2.23, "spin": "both", "filling": 1.0, "share_on_the_near_atoms": 0.74, "largest_shares": {"Si169": 0.35, "H262": 0.13, "Hf44": 0.11, "O242": 0.06}}], "included_correction_for_periodic_images_eV": 0.07}], "hydrogen's_vibrations_in_r²SCAN": {"charge": "+3", "stretches_with_only_that_bond's_atoms_moving_per_cm": [{"bond": "O243–H262", "length_angstrom": 0.969, "with_H": {"harmonic": 3686, "anharmonic_fundamental": 3499}, "with_D": {"harmonic": 2684, "anharmonic_fundamental": 2584}}], "harmonic_modes_of_its_H_with_all_other_atoms_held_per_cm": [479, 928, 3583], "their_zero_point_energy_eV": {"H": 0.309, "D": 0.219}}, "higher_forms_with_the_passivant": {"charge +3": {"r²SCAN": [{"eV_higher": 0.61, "net_spin_moment_mu_B": 0, "new_bonds_angstrom": {"O135–Si169": 1.63, "O225–H262": 0.98}, "broken_bonds_angstrom": {"Hf45–O225": 3.29, "Hf50–O135": 2.86}}, {"eV_higher": 0.81, "net_spin_moment_mu_B": 0, "new_bonds_angstrom": {"Hf50–O92": 2.5, "O135–Si169": 1.62, "O250–H262": 1.02}, "broken_bonds_angstrom": {"Hf50–O135": 3.19, "Hf50–O242": 2.85}}, {"net_spin_moment_mu_B": 0, "new_bonds_angstrom": {"Hf40–O55": 2.51, "Hf49–O250": 2.53, "Hf50–O92": 2.45, "O103–H262": 0.98, "O135–Si169": 1.61}, "broken_bonds_angstrom": {"Hf35–O103": 3.17, "Hf40–O103": 3.68, "Hf50–O135": 3.23, "Hf50–O242": 2.87}}, {"eV_higher": 1.59, "net_spin_moment_mu_B": 0, "new_bonds_angstrom": {"O121–H262": 0.98, "O135–Si169": 1.64}, "broken_bonds_angstrom": {"Hf45–O225": 3.08}}]}, "charge +2": {"r²SCAN": [{"eV_higher": 0.52, "net_spin_moment_mu_B": 1, "new_bonds_angstrom": {"Hf44–H262": 2.32, "O135–Si169": 1.64}, "broken_bonds_angstrom": {"Hf45–O225": 3.16}}]}, "charge +1": {"r²SCAN": [{"eV_higher": 0.32, "net_spin_moment_mu_B": 0, "new_bonds_angstrom": {"Hf44–H262": 2.24, "Hf46–H262": 2.48, "Si169–H262": 1.5}, "broken_bonds_angstrom": {"Hf45–O225": 2.96}}, {"eV_higher": 0.42, "net_spin_moment_mu_B": 0, "new_bonds_angstrom": {"Hf46–Si169": 2.91, "O243–H262": 0.97}, "broken_bonds_angstrom": {"Hf45–O225": 2.91}}, {"eV_higher": 0.91, "net_spin_moment_mu_B": 0, "new_bonds_angstrom": {"Hf46–Si169": 3.02, "O225–H262": 0.97}, "broken_bonds_angstrom": {"Hf45–O225": 3.14}}, {"eV_higher": 1.99, "net_spin_moment_mu_B": 0, "new_bonds_angstrom": {"Hf35–H262": 2.43, "Hf46–Si169": 2.91, "O121–H262": 0.97}, "broken_bonds_angstrom": {"Hf46–O98": 2.96}}, {"eV_higher": 2.93, "net_spin_moment_mu_B": 0, "new_bonds_angstrom": {"Hf50–O92": 2.58, "O135–Si169": 1.63, "O225–H262": 0.97}, "broken_bonds_angstrom": {"Hf45–O225": 3.12, "Hf46–O98": 3.01, "Hf50–O135": 3.17}}]}, "charge 0": {"HSE06": [{"eV_higher": 0.18, "net_spin_moment_mu_B": 1, "new_bonds_angstrom": {"Hf46–H262": 2.01, "Si169–H262": 1.57}}], "r²SCAN": [{"eV_higher": 0.03, "net_spin_moment_mu_B": 1, "new_bonds_angstrom": {"Hf46–H262": 2.0, "Si169–H262": 1.57}}, {"eV_higher": 0.24, "net_spin_moment_mu_B": 1, "new_bonds_angstrom": {"Hf44–H262": 2.05, "Hf46–H262": 2.39, "Si169–H262": 1.57}}, {"eV_higher": 0.64, "net_spin_moment_mu_B": 1, "new_bonds_angstrom": {"Hf46–Si169": 2.7, "O225–H262": 0.97}, "broken_bonds_angstrom": {"Hf45–O225": 3.07, "Si169–O242": 2.51}}]}, "charge −1": {"r²SCAN": [{"eV_higher": 0.47, "net_spin_moment_mu_B": 0, "new_bonds_angstrom": {"Hf44–H262": 1.94, "Hf46–Si169": 2.68, "Si169–H262": 1.58}, "broken_bonds_angstrom": {"Si169–O242": 2.89}}, {"eV_higher": 1.1, "net_spin_moment_mu_B": 0, "new_bonds_angstrom": {"Hf44–H262": 1.91, "Hf46–Si169": 2.9, "Hf48–O250": 2.44}}, {"eV_higher": 1.39, "net_spin_moment_mu_B": 0, "new_bonds_angstrom": {"Hf46–Si169": 2.6, "O135–H262": 0.97}, "broken_bonds_angstrom": {"Si169–O242": 2.73}}, {"eV_higher": 1.62, "net_spin_moment_mu_B": 0, "new_bonds_angstrom": {"Hf46–Si169": 2.5, "O243–H262": 0.97}, "broken_bonds_angstrom": {"Hf46–O98": 2.89, "Si169–O242": 2.72}}, {"eV_higher": 2.04, "net_spin_moment_mu_B": 0, "new_bonds_angstrom": {"Hf46–Si169": 2.56, "O225–H262": 0.97}, "broken_bonds_angstrom": {"Hf45–O225": 2.99, "Si169–O242": 2.72}}, {"eV_higher": 2.25, "net_spin_moment_mu_B": 0, "new_bonds_angstrom": {"Hf46–Si169": 2.59, "O214–H262": 1.0}, "broken_bonds_angstrom": {"Si169–O242": 2.75}}]}}, "run_times": ["r²SCAN relaxation in our DFT code (261 atoms): 95 s on 16 vCPUs (AMD EPYC).", "search of the defect's forms with the learned potential PET-MAD, 6 runs (260 to 262 atoms): 322 to 666 s each on 16 vCPUs (AMD EPYC, Intel Xeon).", "r²SCAN single point with a search for lower states in our DFT code (261 atoms): 261 s on 16 vCPUs (AMD EPYC).", "r²SCAN rough single points on the proposed forms in our DFT code, 16 runs (260 to 262 atoms): 56 to 806 s each on 16 vCPUs (AMD EPYC, AMD EPYC 9755, Intel Xeon, Intel Xeon 6975P-C).", "r²SCAN relaxation in our DFT code, 101 runs (260 to 262 atoms): 14 to 65 s each on one H100.", "relaxations with a learned potential, and not DFT, 27 runs (260 to 262 atoms): 4 to 21 s each on one shared H100.", "r²SCAN single point with a search for lower states in our DFT code, 16 runs (260 to 262 atoms): 17 to 27 s each on one H100.", "HSE06 relaxation in our DFT code (261 atoms): 481 s on 32 vCPUs (AMD EPYC).", "HSE06 single point with a search for lower states in our DFT code (261 atoms): 63 s on one H200.", "HSE06 relaxation in our DFT code, 16 runs (260 to 262 atoms): 22 to 44 s each on one H100.", "HSE06 single point with a search for lower states in our DFT code, 13 runs (260 to 262 atoms): 53 to 64 s each on one H100.", "HISS single point with a search for lower states in our DFT code, 10 runs (260 to 261 atoms): 67 to 83 s each on one H100.", "HISS single point with a search for lower states in our DFT code (261 atoms): 75 s on one H200.", "TASK single point with a search for lower states in our DFT code, 10 runs (260 to 261 atoms): 18 to 29 s each on one H100.", "TASK single point with a search for lower states in our DFT code (261 atoms): 414 s on 16 vCPUs (AMD EPYC).", "r²SCAN displacements of hydrogen in our DFT code (261 atoms): 1,273 s on 16 vCPUs (AMD EPYC 9755)."]}